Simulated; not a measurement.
{"formula": "Pt0.762W0.238Se2", "space_group": "P-3m1", "property": "random alloy", "of": {"alloy": "Pt1-xWxSe2", "x": 0.238}, "method": {"name": "r²SCAN+rVV10 on a special quasirandom cell of 63 atoms, at 0 K and without the entropy of mixing; the gap is HSE06's without spin–orbit coupling, from that cell's highest filled level to its lowest empty one", "program": "The DFT code, and icet 4.0 for the arrangement", "known_error": "In our tests on nine compounds of Pd, Pt or Ir without moments, none an oxide, fluoride or chloride, HSE06 missed the measured gap by 0.3 eV on average, either way."}, "notes": ["Those differ slightly, which adds to the error of any difference between the runs, and can by itself fail a check.", "The gap is that of one small arrangement, whose outermost levels may lie on a few atoms, so it can differ in a larger cell.", "Neither end member was found to have moments, and the cell was calculated without spin.", "Spin–orbit coupling is left out, which may narrow the gap.", "The distances are means over each shared site's 6 nearest atoms.", "The formation energy is relative to fcc Pt, bcc W and trigonal Se.", "Our list of phases has no other structure of this formula, so none was compared."], "caution": "Some of these results are doubtful; see the notes after them.", "values": {"band_gap_eV": 0.63, "mixing_energy_meV_per_atom": 19.8, "interaction_parameter_eV_per_shared_site": 0.327, "formation_energy_eV_per_atom": -0.396, "density_g_per_cm3": 8.79, "volume_Å3_per_atom": 22.05, "volume_above_vegards_law_percent": 4.0, "mean_nearest_neighbour_distances_Å": {"Pt–Se": 2.52, "W–Se": 2.57}}, "structure": {"cell": {"a": 3.637, "c": 5.775}, "sites": [[{"Pt": 0.762, "W": 0.238}, "1a", 0, 0, 0], ["Se", "2d", "1/3", "2/3", 0.2403]], "relaxed_in": "r²SCAN+rVV10", "starting_structure": "one between the relaxed PtSe2 and WSe2, both begun in the structure of PtSe2, which is a measured one from the Crystallography Open Database"}, "ground_state": {"method": "r²SCAN+rVV10", "program": "dft", "energy_above_hull_meV_per_atom": 88}, "notes_on_the_results": {"notes": ["WSe2 keeps this space group, but differs much from PtSe2 in its atoms' places or its cell's shape, and the mixing energy and Vegard's law are taken from that form.", "By a learned potential, WSe2 would distort in this structure and gain 169 meV per atom. Its energy and volume leave that out, while the alloy's cell was free to distort, so the mixing energy may be too low, and the departure from Vegard's law may be the distortion's.", "Among measured and predicted phases the hull is of PtSe2 (P-3m1) and WSe2 (P6_3/mmc), and lies 68 meV per atom below those end members.", "Two W atoms in the cell lie only 2.78 Å apart, against 3.56 for the nearest two of Pt, so its values may be those of bonded pairs.", "The structure is the supercell's average, in PtSe2's symmetry, and the atoms lie up to 0.49 Å from its sites. A learned potential took the relaxation's first steps, and DFT finished it."]}, "run_times": {"this_property": ["r²SCAN+rVV10 single point, 11 runs: from 4 s (3 atoms, 700 k-points, light settings) to 12 s (6 atoms, 288 k-points, spin-polarised, light settings) on 4 vCPUs, summing to 82 s.", "r²SCAN+rVV10 single point, 3 runs: from 8 s (6 atoms, 288 k-points, spin-polarised, light settings) to 5.8 min (63 atoms, 80 k-points) on 16 vCPUs (AMD EPYC), summing to 6.1 min.", "r²SCAN+rVV10 relaxation, 7 runs (3 atoms): from 8 s (288 k-points, 8 steps) to 38 s (3,888 k-points, 6 steps) on 4 vCPUs, summing to 2.0 min.", "r²SCAN+rVV10 relaxation, 2 runs: 10 s (3 atoms, 4,000 k-points, 6 steps) and 7.8 min (63 atoms, 36 k-points, 7 steps) on 16 vCPUs (AMD EPYC).", "r²SCAN+rVV10 single point with band energies, 4 runs (3 atoms, 864 k-points): from 6 s (bands at 14 k-points) to 18 s (bands at 1,251 k-points) on 4 vCPUs, summing to 45 s.", "r²SCAN+rVV10 single point with band energies, 3 runs (63 atoms, 3×3×3 k-mesh): from 3.9 min (bands at 30 k-points) to 9.0 min (bands at 82 k-points) on 16 vCPUs (AMD EPYC), summing to 20 min.", "r²SCAN+rVV10 single point with density of states (3 atoms, 2,673 k-points): 13 s on 4 vCPUs (Intel Xeon 6975P-C).", "r²SCAN+rVV10+SOC single point with density of states (3 atoms, 2,673 k-points): 25 s on 4 vCPUs (Intel Xeon 6975P-C).", "r²SCAN+rVV10+SOC single point with band energies (3 atoms, 2,673 k-points, bands at 11 k-points): 55 s on 4 vCPUs (Intel Xeon Platinum 8259CL).", "The learned potential PET-MAD, first guess at the structure, which DFT may not use (3 atoms): 9 s on 4 vCPUs (AMD EPYC).", "The learned potential PET-MAD, relaxations of the shaken end members, with the choice of their supercell, 2 runs: 39 s (63 atoms) and 1.7 min (105 atoms) on 4 vCPUs (Intel Xeon).", "HSE06 single point with band energies (3 atoms, 245 k-points, bands at 9 k-points): 13 s on 16 vCPUs (AMD EPYC).", "HSE06 single point with band energies (63 atoms, 4 k-points, bands at 3 k-points): 6.2 min on 32 vCPUs (AMD EPYC).", "HSE06 single point with band energies (3 atoms, 243 k-points, bands at 9 k-points): 47 s on 16 vCPUs (AMD EPYC).", "icet and the learned potential PET-MAD, search for a special quasirandom structure, and its relaxation to start DFT from (63 atoms): 42 s on 4 vCPUs (Intel Xeon).", "r²SCAN+rVV10 relaxation, unconverged (63 atoms, 36 k-points, 6 steps): 11 min on 16 vCPUs (AMD EPYC).", "HSE06 single point (63 atoms, 4 k-points): 39 min on 32 vCPUs (AMD EPYC).", "Together these used 37 vCPU-hours.", "Of these, the runs added for a random alloy's supercell (methods run: r²SCAN+rVV10, a learned potential, HSE06) used 37 vCPU-hours.", "A calculation may also rest on runs that weren't added for it.", "Its runs, timed or not, include those on its pure end members."]}}